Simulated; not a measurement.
{"formula": "GaMoO3", "space_group": "C2/c", "property": "refractive index and optical absorption", "method": {"name": "r²SCAN+U by independent particles, moved to HSE06's gap, without excitons, local fields, phonons or spin–orbit coupling", "program": "dft", "known_error": "We have no test on magnets, and in our tests on 54 other crystals with direct gaps over 1.2 eV, it missed the refractive index measured below the gap by 3% on average."}, "notes": ["In a magnet one shift for all transitions is crude, and those within an ion's own shell, which colour many such crystals, are missing. Its magnetic order, with its orbitals, has less symmetry than the given structure, and so adds to any difference between polarisations. Domains, or warmth, would average that part out.", "The onsets share the error of HSE06's gap. In our one test on a magnet of a 4d or 5d metal HSE06's gap was about 2 eV wider than the measured one, and in 44 magnetic insulators of 3d metals it missed by 0.7 eV on average.", "The remaining notes are on the crystal's structure and ground state.", "The gap in r²SCAN+U may be too narrow, but a U on Mo or W can also open a gap in a crystal that is really a metal.", "r²SCAN+U can choose the wrong magnetic order, or give one to a crystal that really has none."], "caution": "Some of these results are doubtful; see the notes after them.", "values": {"refractive_index_at_long_wavelengths": 2.01, "electronic_permittivity": 4.03, "refractive_index_at_589_nm": 2.07, "refractive_index_at_589_nm_by_polarisation": {"at 10° from a": 2.04, "at 22° from c": 2.07, "at 13° from b": 2.09}, "birefringence_at_long_wavelengths": 0.048, "birefringence_at_589_nm": 0.059, "abbe_number": null, "onset_of_direct_absorption_at_1_per_μm_eV": 3.2, "onset_above_band_gap_eV": 0.78, "onset_of_direct_absorption_at_10_per_μm_eV": 4.44, "direct_absorption_at_589_nm_per_μm": 0, "efficiency_of_an_ideal_solar_cell_0.5_μm_thick_by_direct_absorption_percent": 4.6}, "structure": {"cell": {"a": 10.967, "b": 9.061, "c": 5.73, "beta": 114.02}, "sites": [["Ga", "8f", 0.2029, 0.0814, 0.1859], ["Mo", "4e", 0, 0.4068, 0.25], ["Mo", "4e", 0, 0.7631, 0.25], ["O", "8f", 0.1081, 0.2515, 0.1519], ["O", "8f", 0.1114, 0.4129, 0.6647], ["O", "8f", 0.1476, 0.0665, 0.8333]], "relaxed_in": "r²SCAN+U (U = 2.7 eV on Mo)", "starting_structure": "a calculated one from the Alexandria database"}, "ground_state": {"method": "r²SCAN+U", "program": "dft", "energy_above_hull_meV_per_atom": 92, "magnetic_order": "antiferromagnetic"}, "notes_on_the_results": {"notes": ["Every transition is moved up by 0.20 eV, which makes the least direct gap 2.54 eV, as in HSE06. The band gap in HSE06 is 2.42 eV, and without phonons nothing is absorbed between the two.", "The transition across r²SCAN+U's least direct gap is forbidden or nearly so: its Kane energy 2|p|²/m is under 0.01 eV. The first transition at that point whose mean Kane energy is 1 eV or more lies 2.17 eV higher.", "Direct absorption that is under 1 per μm, but can still matter in a thick piece, begins at the least direct gap of 2.54 eV.", "Some polarisation reaches 1 per μm at 2.79 eV, and at 3.64 eV all of them do, a spread of 0.85 eV. The first polarisation lies at 27° from b and the last nearly perpendicular to the ab plane, 75° apart.", "Up to 10 eV, the mean ε₂, smoothed, has a peak of 4.9 at 7.3 eV.", "The mean index rises by 0.0555 from 656 to 486 nm, for an Abbe number of 19.2, which doesn't count, since the crystal absorbs at or near those wavelengths.", "Sunlight (AM1.5G) offers 7.2 mA/cm² above the band gap of 2.42 eV, of which a film 500 nm thick on a mirror, with no reflection at its front, absorbs 2.4 by direct transitions. With only the radiative loss of a perfect absorber with that gap, a film's efficiency would be 4.6%.", "HSE06 can hold up moments and open a false gap in a compound of a 4d or 5d metal that is really a metal, as many ruthenates and molybdates are.", "The remaining notes are on the crystal's structure and ground state.", "The crystal lies 92 meV per atom above another structure of this formula, one from our own calculations in space group C2/m.", "In its magnetic order, a distortion strains the crystal by up to 0.8% and shifts atoms by up to 0.03 Å, which is averaged out in the structure that is given.", "A U works against bonds between atoms of Mo or W, and favours moments in their place: in our tests with r²SCAN, it removed the pairs of MoO₂'s measured structure, and took the real La₂Mo₂O₇ from 9 to 67 meV per atom above the hull. Here such atoms have moments and lie near enough to bond, so those moments, the structure and any gap may be false, and the crystal may seem more stable than it is."]}, "run_times": {"this_property": ["HSE06 single point with band energies (40 atoms, 18 k-points, bands at 1 k-point, spin-polarised): 60 s on 32 vCPUs (AMD EPYC).", "PBEsol+U single point (40 atoms, 8 k-points, spin-polarised): 19 s on 4 vCPUs (AMD EPYC).", "HSE06 single point (40 atoms, 18 k-points, spin-polarised): 4.8 min on 32 vCPUs (AMD EPYC).", "r²SCAN+U single point with independent-particle optics, 2 runs (40 atoms, 72 k-points, spin-polarised): 80 s (1 k-point for the optics, 96 empty bands) and 77 min (154 empty bands) on 16 vCPUs (AMD EPYC).", "Together these used 24 vCPU-hours."]}}